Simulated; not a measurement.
{"formula": "Fr2AmBr4", "space_group": "I4/mmm", "property": "electric field gradients and quadrupole couplings", "method": {"name": "r²SCAN+rVV10", "program": "dft", "known_error": "In our tests on 74 crystals, none a known magnet or with a U, 83 quadrupole couplings lay typically 10% from the measured ones, but small ones can be far off, and in four salts with nearly degenerate d orbitals Fe's Mössbauer splittings were mostly 1.6 to 3 times too large."}, "notes": ["The gradients are for atoms at rest. Vzz is the tensor's principal value of largest size. A coupling is the size of eQVzz/h, for the isotope's tabulated quadrupole moment Q (Stone, IAEA, INDC(NDS)-0833, 2021). A site's number counts its element's sites in the structure's order.", "Spin–orbit coupling is left out, which can move the gradients at and beside Am. In our tests it moved some heavy elements' by next to nothing, and Bi's in Bi₂Se₃ by over half.", "We haven't compared a gradient at Fr with measurement, so the known error doesn't cover it.", "The gradients are those of the magnetic state, whose order, uneven filling of the orbitals or slight distortion can give a site a gradient or an asymmetry that the structure's symmetry forbids. Where it makes a site's atoms differ, the largest is given. An NQR line leaves out the hyperfine field of that order, which would split it.", "The remaining notes are on the crystal's structure and ground state.", "Nearly all the compounds of Am and Fr from which the hull is built are copies of like elements' compounds, so a missing competing phase is likelier than usual.", "A partly filled 5f shell has several states in r²SCAN, and a calculation can end in one that is up to 0.1 eV per atom above the lowest, with another gap and another ranking of the magnetic orders. In our tests against measurement, r²SCAN bound trivalent americium too weakly, by about 0.8 eV for each Am atom, and tetravalent by 0.4. So it can make americium divalent where it really isn't.", "The ground state's moments on americium are the spins alone, without the orbital moments that spin–orbit coupling brings. In trivalent americium, the usual kind, the orbital moment cancels the spin, so americium may really have no moment.", "r²SCAN puts the filled 5f levels of americium too high and the empty ones too low, so the real gap may be much wider than r²SCAN's, as it was by 1.5 to 2 eV in our tests of three dioxides.", "The ground state's two gaps alone don't show whether spin–orbit coupling has inverted the bands.", "With spin–orbit coupling a gap in r²SCAN+rVV10 is usually too narrow, unless the bands are inverted, so it needn't be nearer the real one than the gap without.", "r²SCAN+rVV10 can choose the wrong magnetic order, or give one to a crystal that really has none."], "caution": "The crystal's structure or ground state is in some doubt; see the notes after the results.", "structure": {"cell": {"a": 5.836, "c": 18.296}, "sites": [["Fr", "4e", 0, 0, 0.3599], ["Am", "2a", 0, 0, 0], ["Br", "4c", 0, 0.5, 0], ["Br", "4e", 0, 0, 0.1632]], "relaxed_in": "r²SCAN+rVV10", "starting_structure": "a guess, made by putting other elements into another crystal's structure, with its cell estimated from like compounds, by learned potentials and a fit to DFT's volumes"}, "values": {"sites": {"Fr": {"Vzz_1e21_V_per_m2": -5.8, "asymmetry": 0.0}, "Am": {"Vzz_1e21_V_per_m2": null}, "Br1": {"Vzz_1e21_V_per_m2": 4.58, "asymmetry": 0.63, "Vzz_axis": "at right angles to c (towards a neighbouring Am)", "isotope": "79Br", "quadrupole_coupling_size_MHz": 34.2, "highest_NQR_line_MHz": 18.2}, "Br2": {"Vzz_1e21_V_per_m2": 2.31, "asymmetry": 0.0, "Vzz_axis": "along c (towards a neighbouring Am)", "isotope": "79Br", "quadrupole_coupling_size_MHz": 17.2, "highest_NQR_line_MHz": 8.62}}}, "ground_state": {"method": "r²SCAN+rVV10", "program": "dft", "energy_above_hull_meV_per_atom": 36, "magnetic_order": "ferromagnetic", "kind_of_order_is_decided_in_this_method": false}, "notes_on_the_results": {"notes": ["In 10²¹ V/m², Vzz comes out as −4.22 (asymmetry 0.00) at Am. That isn't given as a value, since the f shell may be partly filled, and this calculation can't be relied on for which of its orbitals are filled.", "By Löwdin's projections, Br1's p orbital along the axis of Vzz holds 1.76 electrons, and the two across it 1.85 each on average; Br2's p orbital along the axis of Vzz holds 1.84 electrons, and the two across it 1.89 each on average. These counts move charge from anions to cations, so they compare only between sites with like neighbours, and to about 0.03 electron. In our tests an imbalance of under 0.2 electron followed the gradient poorly.", "The remaining notes are on the crystal's structure and ground state.", "The magnetic order is undecided, since the lowest states are too close to rank with confidence."]}, "run_times": {"this_property": ["r²SCAN+rVV10 single point with electric field gradients (7 atoms, 200 k-points, spin-polarised): 94 s on 4 vCPUs (Intel Xeon).", "r²SCAN+rVV10 single point (7 atoms, 200 k-points, spin-polarised): 1.9 min on 4 vCPUs (Intel Xeon).", "Together these used 14 vCPU-minutes."]}}